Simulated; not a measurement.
{"series": "the dangling bond left at site 115 in a stack of SiO₂ on Si(001) (model 3), and in stacks of the same bonding, by the stack's biaxial strain", "what_changes": "the stack's biaxial strain", "about": "These values are gathered from the members' own records, and the series may have further members that aren't given here. A pair of members is compared in the methods that have both. The methods disagree on it if two put it in opposite orders, each by more than any stated margin, and it's otherwise too close to tell if one is within that margin. Signs are counted likewise. A percentage is null where the mean size is within the margin. Agreement between methods doesn't show that they're right.", "quantities": [{"quantity": "the level 0/−1, in eV over the valence edge that each member names", "methods_and_checks": [{"for": ["-1.5%: a dangling bond on O, backed by one Si, 5.4 Å into the amorphous SiO₂ from interface 1, squeezed Si(001) under SiO₂ (at H115), from the valence edge of Si"], "about": "Plane-wave PAW DFT, with waves that fade out about a cutoff of 510 eV and end at 561, the one k-point (¼, ¼, ¼) and 0.01 eV of Gaussian smearing. The meta-GGA r²SCAN and the screened hybrid HSE06 each relaxed all the atoms, at a fixed lattice. Each cell is a periodic stack of 200 to 350 atoms or so, and a charge's images are corrected for in a model of layered dielectrics. Each charge has the lowest form that a search found near that site with the charge kept at the defect. Where a level lies outside the stack's gap, one of its charges is only metastable, and may lie several eV over a form that gives its carrier to the bands. A layer's band edges are calculated apart, in the same functional on a k-mesh, and lined up by the potential at its inner atoms. They are the bulk material's, and lack a thin layer's confinement, though a monolayer's are those of the lone sheet. A crystal's have r²SCAN's shift from spin–orbit coupling, which nothing else has, and a glass's lie in the tails of its bands. Against 10 measured levels of dangling bonds at Si and SiC under SiO₂, HSE06 was 0.58 eV off on average (28% of the gap). That failed our check, as it did no better between like cases than predicting no change. On Si its +1/0 levels were on average 0.31 eV too low (28%), and its 0/−1 levels 0.13 eV too high (12%). On SiC those of a C adatom over a second-layer C, which may not be the measured centre, were 2.01 eV too high (62%). Against 46 measured levels of main-group defects in bulk crystals, placed in the middle of such stacks' channels, HSE06 gave a value for 43, and was 0.13 eV off on average (7% of the gap). That missed our marks, but beat predicting no change between like cases. Against 24 measured levels of transition metals placed likewise, HSE06 was 0.18 eV off on average (13% of the gap). That passed our check. Against 9 measured levels in insulators, which are less surely assigned, HSE06 gave a value for 7, and was 0.54 eV off on average (8% of the insulator's calculated gap), mostly too low. That missed our marks, but beat predicting no change between like cases. Against 36 measured valence offsets at insulators, HSE06 was 0.73 eV off on average (36% of their size), mostly too low. That missed our marks, but beat predicting no change between like cases. HSE06's isotropic hyperfine couplings were a median of 22% from 9 measured ones. That missed our marks, but beat predicting no change between like cases. On SiO₂ on squeezed Si(001): The disorder of so small a cell leaves a built-in field of about 0.5 V/nm in the film, in HSE06, which shifts its levels with depth."}, {"for": ["0%: a dangling bond on O, backed by one Si, 5.4 Å into the amorphous SiO₂ from interface 1, Si(001) under SiO₂ (at H115), from the valence edge of Si"], "about": "Plane-wave PAW DFT, with waves that fade out about a cutoff of 510 eV and end at 561, the one k-point (¼, ¼, ¼) and 0.01 eV of Gaussian smearing. The meta-GGA r²SCAN and the screened hybrid HSE06 each relaxed all the atoms, at a fixed lattice. Each cell is a periodic stack of 200 to 350 atoms or so, and a charge's images are corrected for in a model of layered dielectrics. Each charge has the lowest form that a search found near that site with the charge kept at the defect. Where a level lies outside the stack's gap, one of its charges is only metastable, and may lie several eV over a form that gives its carrier to the bands. A layer's band edges are calculated apart, in the same functional on a k-mesh, and lined up by the potential at its inner atoms. They are the bulk material's, and lack a thin layer's confinement, though a monolayer's are those of the lone sheet. A crystal's have r²SCAN's shift from spin–orbit coupling, which nothing else has, and a glass's lie in the tails of its bands. Against 10 measured levels of dangling bonds at Si and SiC under SiO₂, HSE06 was 0.58 eV off on average (28% of the gap). That failed our check, as it did no better between like cases than predicting no change. On Si its +1/0 levels were on average 0.31 eV too low (28%), and its 0/−1 levels 0.13 eV too high (12%). On SiC those of a C adatom over a second-layer C, which may not be the measured centre, were 2.01 eV too high (62%). Against 46 measured levels of main-group defects in bulk crystals, placed in the middle of such stacks' channels, HSE06 gave a value for 43, and was 0.13 eV off on average (7% of the gap). That missed our marks, but beat predicting no change between like cases. Against 24 measured levels of transition metals placed likewise, HSE06 was 0.18 eV off on average (13% of the gap). That passed our check. Against 9 measured levels in insulators, which are less surely assigned, HSE06 gave a value for 7, and was 0.54 eV off on average (8% of the insulator's calculated gap), mostly too low. That missed our marks, but beat predicting no change between like cases. Against 36 measured valence offsets at insulators, HSE06 was 0.73 eV off on average (36% of their size), mostly too low. That missed our marks, but beat predicting no change between like cases. HSE06's isotropic hyperfine couplings were a median of 22% from 9 measured ones. That missed our marks, but beat predicting no change between like cases. On SiO₂ on Si(001) (model 3): The disorder of so small a cell leaves a built-in field of about 0.5 V/nm in the film, in HSE06, which shifts its levels with depth."}, {"for": ["+1.5%: a dangling bond on O, backed by one Si, 5.4 Å into the amorphous SiO₂ from interface 1, stretched Si(001) under SiO₂ (at H115), from the valence edge of Si"], "about": "Plane-wave PAW DFT, with waves that fade out about a cutoff of 510 eV and end at 561, the one k-point (¼, ¼, ¼) and 0.01 eV of Gaussian smearing. The meta-GGA r²SCAN and the screened hybrid HSE06 each relaxed all the atoms, at a fixed lattice. Each cell is a periodic stack of 200 to 350 atoms or so, and a charge's images are corrected for in a model of layered dielectrics. Each charge has the lowest form that a search found near that site with the charge kept at the defect. Where a level lies outside the stack's gap, one of its charges is only metastable, and may lie several eV over a form that gives its carrier to the bands. A layer's band edges are calculated apart, in the same functional on a k-mesh, and lined up by the potential at its inner atoms. They are the bulk material's, and lack a thin layer's confinement, though a monolayer's are those of the lone sheet. A crystal's have r²SCAN's shift from spin–orbit coupling, which nothing else has, and a glass's lie in the tails of its bands. Against 10 measured levels of dangling bonds at Si and SiC under SiO₂, HSE06 was 0.58 eV off on average (28% of the gap). That failed our check, as it did no better between like cases than predicting no change. On Si its +1/0 levels were on average 0.31 eV too low (28%), and its 0/−1 levels 0.13 eV too high (12%). On SiC those of a C adatom over a second-layer C, which may not be the measured centre, were 2.01 eV too high (62%). Against 46 measured levels of main-group defects in bulk crystals, placed in the middle of such stacks' channels, HSE06 gave a value for 43, and was 0.13 eV off on average (7% of the gap). That missed our marks, but beat predicting no change between like cases. Against 24 measured levels of transition metals placed likewise, HSE06 was 0.18 eV off on average (13% of the gap). That passed our check. Against 9 measured levels in insulators, which are less surely assigned, HSE06 gave a value for 7, and was 0.54 eV off on average (8% of the insulator's calculated gap), mostly too low. That missed our marks, but beat predicting no change between like cases. Against 36 measured valence offsets at insulators, HSE06 was 0.73 eV off on average (36% of their size), mostly too low. That missed our marks, but beat predicting no change between like cases. HSE06's isotropic hyperfine couplings were a median of 22% from 9 measured ones. That missed our marks, but beat predicting no change between like cases. On SiO₂ on stretched Si(001): The disorder of so small a cell leaves a built-in field of about 0.5 V/nm in the film, in HSE06, which shifts its levels with depth."}], "members": [{"member": "-1.5%: a dangling bond on O, backed by one Si, 5.4 Å into the amorphous SiO₂ from interface 1, squeezed Si(001) under SiO₂ (at H115), from the valence edge of Si", "note": "In r²SCAN charge −1 lies 1.63 eV lower, by its relaxation alone, once the defect has moved to a site nearby, which isn't counted here.", "HSE06": -0.23, "HISS": 0.06, "TASK": -0.71}, {"member": "0%: a dangling bond on O, backed by one Si, 5.4 Å into the amorphous SiO₂ from interface 1, Si(001) under SiO₂ (at H115), from the valence edge of Si", "HSE06": -0.1, "HISS": 0.18, "TASK": -0.59}, {"member": "+1.5%: a dangling bond on O, backed by one Si, 5.4 Å into the amorphous SiO₂ from interface 1, stretched Si(001) under SiO₂ (at H115), from the valence edge of Si", "note": "In charge −1 the atoms ended in different forms in HSE06 and r²SCAN, so part of their difference is one of structure.", "HSE06": -0.18, "HISS": 0.09, "TASK": -0.68}], "agreement": {"margin": 0.05, "HISS against HSE06": {"on_each_member's_sign": {"agree": 0, "disagree": 3}, "on_each_pair's_order": {"agree": 2, "disagree": 0, "too_close_to_tell": 1}, "mean_difference": 0.28, "mean_absolute_difference_as_percent_of_the_mean_size": 164.7, "mean_absolute_difference_in_changes_between_members_as_percent_of_their_mean_size": 15.4}, "TASK against HSE06": {"on_each_member's_sign": {"agree": 3, "disagree": 0}, "on_each_pair's_order": {"agree": 2, "disagree": 0, "too_close_to_tell": 1}, "mean_difference": -0.49, "mean_absolute_difference_as_percent_of_the_mean_size": 288.2, "mean_absolute_difference_in_changes_between_members_as_percent_of_their_mean_size": 15.4}}}, {"quantity": "the formation energy of charge 0, in eV, from the site with its H, with atoms exchanged with their elements", "methods_and_checks": [{"for": ["-1.5%: a dangling bond on O, backed by one Si, 5.4 Å into the amorphous SiO₂ from interface 1, squeezed Si(001) under SiO₂ (at H115), from the valence edge of Si"], "about": "Plane-wave PAW DFT, with waves that fade out about a cutoff of 510 eV and end at 561, the one k-point (¼, ¼, ¼) and 0.01 eV of Gaussian smearing. The meta-GGA r²SCAN and the screened hybrid HSE06 each relaxed all the atoms, at a fixed lattice. Each cell is a periodic stack of 200 to 350 atoms or so, and a charge's images are corrected for in a model of layered dielectrics. Each charge has the lowest form that a search found near that site with the charge kept at the defect. Where a level lies outside the stack's gap, one of its charges is only metastable, and may lie several eV over a form that gives its carrier to the bands. A layer's band edges are calculated apart, in the same functional on a k-mesh, and lined up by the potential at its inner atoms. They are the bulk material's, and lack a thin layer's confinement, though a monolayer's are those of the lone sheet. A crystal's have r²SCAN's shift from spin–orbit coupling, which nothing else has, and a glass's lie in the tails of its bands. Against 10 measured levels of dangling bonds at Si and SiC under SiO₂, HSE06 was 0.58 eV off on average (28% of the gap). That failed our check, as it did no better between like cases than predicting no change. On Si its +1/0 levels were on average 0.31 eV too low (28%), and its 0/−1 levels 0.13 eV too high (12%). On SiC those of a C adatom over a second-layer C, which may not be the measured centre, were 2.01 eV too high (62%). Against 46 measured levels of main-group defects in bulk crystals, placed in the middle of such stacks' channels, HSE06 gave a value for 43, and was 0.13 eV off on average (7% of the gap). That missed our marks, but beat predicting no change between like cases. Against 24 measured levels of transition metals placed likewise, HSE06 was 0.18 eV off on average (13% of the gap). That passed our check. Against 9 measured levels in insulators, which are less surely assigned, HSE06 gave a value for 7, and was 0.54 eV off on average (8% of the insulator's calculated gap), mostly too low. That missed our marks, but beat predicting no change between like cases. Against 36 measured valence offsets at insulators, HSE06 was 0.73 eV off on average (36% of their size), mostly too low. That missed our marks, but beat predicting no change between like cases. HSE06's isotropic hyperfine couplings were a median of 22% from 9 measured ones. That missed our marks, but beat predicting no change between like cases. On SiO₂ on squeezed Si(001): The disorder of so small a cell leaves a built-in field of about 0.5 V/nm in the film, in HSE06, which shifts its levels with depth."}, {"for": ["0%: a dangling bond on O, backed by one Si, 5.4 Å into the amorphous SiO₂ from interface 1, Si(001) under SiO₂ (at H115), from the valence edge of Si"], "about": "Plane-wave PAW DFT, with waves that fade out about a cutoff of 510 eV and end at 561, the one k-point (¼, ¼, ¼) and 0.01 eV of Gaussian smearing. The meta-GGA r²SCAN and the screened hybrid HSE06 each relaxed all the atoms, at a fixed lattice. Each cell is a periodic stack of 200 to 350 atoms or so, and a charge's images are corrected for in a model of layered dielectrics. Each charge has the lowest form that a search found near that site with the charge kept at the defect. Where a level lies outside the stack's gap, one of its charges is only metastable, and may lie several eV over a form that gives its carrier to the bands. A layer's band edges are calculated apart, in the same functional on a k-mesh, and lined up by the potential at its inner atoms. They are the bulk material's, and lack a thin layer's confinement, though a monolayer's are those of the lone sheet. A crystal's have r²SCAN's shift from spin–orbit coupling, which nothing else has, and a glass's lie in the tails of its bands. Against 10 measured levels of dangling bonds at Si and SiC under SiO₂, HSE06 was 0.58 eV off on average (28% of the gap). That failed our check, as it did no better between like cases than predicting no change. On Si its +1/0 levels were on average 0.31 eV too low (28%), and its 0/−1 levels 0.13 eV too high (12%). On SiC those of a C adatom over a second-layer C, which may not be the measured centre, were 2.01 eV too high (62%). Against 46 measured levels of main-group defects in bulk crystals, placed in the middle of such stacks' channels, HSE06 gave a value for 43, and was 0.13 eV off on average (7% of the gap). That missed our marks, but beat predicting no change between like cases. Against 24 measured levels of transition metals placed likewise, HSE06 was 0.18 eV off on average (13% of the gap). That passed our check. Against 9 measured levels in insulators, which are less surely assigned, HSE06 gave a value for 7, and was 0.54 eV off on average (8% of the insulator's calculated gap), mostly too low. That missed our marks, but beat predicting no change between like cases. Against 36 measured valence offsets at insulators, HSE06 was 0.73 eV off on average (36% of their size), mostly too low. That missed our marks, but beat predicting no change between like cases. HSE06's isotropic hyperfine couplings were a median of 22% from 9 measured ones. That missed our marks, but beat predicting no change between like cases. On SiO₂ on Si(001) (model 3): The disorder of so small a cell leaves a built-in field of about 0.5 V/nm in the film, in HSE06, which shifts its levels with depth."}, {"for": ["+1.5%: a dangling bond on O, backed by one Si, 5.4 Å into the amorphous SiO₂ from interface 1, stretched Si(001) under SiO₂ (at H115), from the valence edge of Si"], "about": "Plane-wave PAW DFT, with waves that fade out about a cutoff of 510 eV and end at 561, the one k-point (¼, ¼, ¼) and 0.01 eV of Gaussian smearing. The meta-GGA r²SCAN and the screened hybrid HSE06 each relaxed all the atoms, at a fixed lattice. Each cell is a periodic stack of 200 to 350 atoms or so, and a charge's images are corrected for in a model of layered dielectrics. Each charge has the lowest form that a search found near that site with the charge kept at the defect. Where a level lies outside the stack's gap, one of its charges is only metastable, and may lie several eV over a form that gives its carrier to the bands. A layer's band edges are calculated apart, in the same functional on a k-mesh, and lined up by the potential at its inner atoms. They are the bulk material's, and lack a thin layer's confinement, though a monolayer's are those of the lone sheet. A crystal's have r²SCAN's shift from spin–orbit coupling, which nothing else has, and a glass's lie in the tails of its bands. Against 10 measured levels of dangling bonds at Si and SiC under SiO₂, HSE06 was 0.58 eV off on average (28% of the gap). That failed our check, as it did no better between like cases than predicting no change. On Si its +1/0 levels were on average 0.31 eV too low (28%), and its 0/−1 levels 0.13 eV too high (12%). On SiC those of a C adatom over a second-layer C, which may not be the measured centre, were 2.01 eV too high (62%). Against 46 measured levels of main-group defects in bulk crystals, placed in the middle of such stacks' channels, HSE06 gave a value for 43, and was 0.13 eV off on average (7% of the gap). That missed our marks, but beat predicting no change between like cases. Against 24 measured levels of transition metals placed likewise, HSE06 was 0.18 eV off on average (13% of the gap). That passed our check. Against 9 measured levels in insulators, which are less surely assigned, HSE06 gave a value for 7, and was 0.54 eV off on average (8% of the insulator's calculated gap), mostly too low. That missed our marks, but beat predicting no change between like cases. Against 36 measured valence offsets at insulators, HSE06 was 0.73 eV off on average (36% of their size), mostly too low. That missed our marks, but beat predicting no change between like cases. HSE06's isotropic hyperfine couplings were a median of 22% from 9 measured ones. That missed our marks, but beat predicting no change between like cases. On SiO₂ on stretched Si(001): The disorder of so small a cell leaves a built-in field of about 0.5 V/nm in the film, in HSE06, which shifts its levels with depth."}], "members": [{"member": "-1.5%: a dangling bond on O, backed by one Si, 5.4 Å into the amorphous SiO₂ from interface 1, squeezed Si(001) under SiO₂ (at H115), from the valence edge of Si", "note": "In r²SCAN charge −1 lies 1.63 eV lower, by its relaxation alone, once the defect has moved to a site nearby, which isn't counted here.", "HSE06": 3.19, "HISS": 3.22}, {"member": "0%: a dangling bond on O, backed by one Si, 5.4 Å into the amorphous SiO₂ from interface 1, Si(001) under SiO₂ (at H115), from the valence edge of Si", "HSE06": 3.16, "HISS": 3.19}, {"member": "+1.5%: a dangling bond on O, backed by one Si, 5.4 Å into the amorphous SiO₂ from interface 1, stretched Si(001) under SiO₂ (at H115), from the valence edge of Si", "note": "In charge −1 the atoms ended in different forms in HSE06 and r²SCAN, so part of their difference is one of structure.", "HSE06": 3.12, "HISS": 3.15}], "agreement": {"margin": 0.05, "HISS against HSE06": {"on_each_member's_sign": {"agree": 3, "disagree": 0}, "on_each_pair's_order": {"agree": 1, "disagree": 0, "too_close_to_tell": 2}, "mean_difference": 0.03, "mean_absolute_difference_as_percent_of_the_mean_size": 1.0, "mean_absolute_difference_in_changes_between_members_as_percent_of_their_mean_size": null}}}, {"quantity": "the formation energy of charge −1, in eV, from the site with its H, with atoms exchanged with their elements and the Fermi level at the valence edge that each member names", "methods_and_checks": [{"for": ["-1.5%: a dangling bond on O, backed by one Si, 5.4 Å into the amorphous SiO₂ from interface 1, squeezed Si(001) under SiO₂ (at H115), from the valence edge of Si"], "about": "Plane-wave PAW DFT, with waves that fade out about a cutoff of 510 eV and end at 561, the one k-point (¼, ¼, ¼) and 0.01 eV of Gaussian smearing. The meta-GGA r²SCAN and the screened hybrid HSE06 each relaxed all the atoms, at a fixed lattice. Each cell is a periodic stack of 200 to 350 atoms or so, and a charge's images are corrected for in a model of layered dielectrics. Each charge has the lowest form that a search found near that site with the charge kept at the defect. Where a level lies outside the stack's gap, one of its charges is only metastable, and may lie several eV over a form that gives its carrier to the bands. A layer's band edges are calculated apart, in the same functional on a k-mesh, and lined up by the potential at its inner atoms. They are the bulk material's, and lack a thin layer's confinement, though a monolayer's are those of the lone sheet. A crystal's have r²SCAN's shift from spin–orbit coupling, which nothing else has, and a glass's lie in the tails of its bands. Against 10 measured levels of dangling bonds at Si and SiC under SiO₂, HSE06 was 0.58 eV off on average (28% of the gap). That failed our check, as it did no better between like cases than predicting no change. On Si its +1/0 levels were on average 0.31 eV too low (28%), and its 0/−1 levels 0.13 eV too high (12%). On SiC those of a C adatom over a second-layer C, which may not be the measured centre, were 2.01 eV too high (62%). Against 46 measured levels of main-group defects in bulk crystals, placed in the middle of such stacks' channels, HSE06 gave a value for 43, and was 0.13 eV off on average (7% of the gap). That missed our marks, but beat predicting no change between like cases. Against 24 measured levels of transition metals placed likewise, HSE06 was 0.18 eV off on average (13% of the gap). That passed our check. Against 9 measured levels in insulators, which are less surely assigned, HSE06 gave a value for 7, and was 0.54 eV off on average (8% of the insulator's calculated gap), mostly too low. That missed our marks, but beat predicting no change between like cases. Against 36 measured valence offsets at insulators, HSE06 was 0.73 eV off on average (36% of their size), mostly too low. That missed our marks, but beat predicting no change between like cases. HSE06's isotropic hyperfine couplings were a median of 22% from 9 measured ones. That missed our marks, but beat predicting no change between like cases. On SiO₂ on squeezed Si(001): The disorder of so small a cell leaves a built-in field of about 0.5 V/nm in the film, in HSE06, which shifts its levels with depth."}, {"for": ["0%: a dangling bond on O, backed by one Si, 5.4 Å into the amorphous SiO₂ from interface 1, Si(001) under SiO₂ (at H115), from the valence edge of Si"], "about": "Plane-wave PAW DFT, with waves that fade out about a cutoff of 510 eV and end at 561, the one k-point (¼, ¼, ¼) and 0.01 eV of Gaussian smearing. The meta-GGA r²SCAN and the screened hybrid HSE06 each relaxed all the atoms, at a fixed lattice. Each cell is a periodic stack of 200 to 350 atoms or so, and a charge's images are corrected for in a model of layered dielectrics. Each charge has the lowest form that a search found near that site with the charge kept at the defect. Where a level lies outside the stack's gap, one of its charges is only metastable, and may lie several eV over a form that gives its carrier to the bands. A layer's band edges are calculated apart, in the same functional on a k-mesh, and lined up by the potential at its inner atoms. They are the bulk material's, and lack a thin layer's confinement, though a monolayer's are those of the lone sheet. A crystal's have r²SCAN's shift from spin–orbit coupling, which nothing else has, and a glass's lie in the tails of its bands. Against 10 measured levels of dangling bonds at Si and SiC under SiO₂, HSE06 was 0.58 eV off on average (28% of the gap). That failed our check, as it did no better between like cases than predicting no change. On Si its +1/0 levels were on average 0.31 eV too low (28%), and its 0/−1 levels 0.13 eV too high (12%). On SiC those of a C adatom over a second-layer C, which may not be the measured centre, were 2.01 eV too high (62%). Against 46 measured levels of main-group defects in bulk crystals, placed in the middle of such stacks' channels, HSE06 gave a value for 43, and was 0.13 eV off on average (7% of the gap). That missed our marks, but beat predicting no change between like cases. Against 24 measured levels of transition metals placed likewise, HSE06 was 0.18 eV off on average (13% of the gap). That passed our check. Against 9 measured levels in insulators, which are less surely assigned, HSE06 gave a value for 7, and was 0.54 eV off on average (8% of the insulator's calculated gap), mostly too low. That missed our marks, but beat predicting no change between like cases. Against 36 measured valence offsets at insulators, HSE06 was 0.73 eV off on average (36% of their size), mostly too low. That missed our marks, but beat predicting no change between like cases. HSE06's isotropic hyperfine couplings were a median of 22% from 9 measured ones. That missed our marks, but beat predicting no change between like cases. On SiO₂ on Si(001) (model 3): The disorder of so small a cell leaves a built-in field of about 0.5 V/nm in the film, in HSE06, which shifts its levels with depth."}, {"for": ["+1.5%: a dangling bond on O, backed by one Si, 5.4 Å into the amorphous SiO₂ from interface 1, stretched Si(001) under SiO₂ (at H115), from the valence edge of Si"], "about": "Plane-wave PAW DFT, with waves that fade out about a cutoff of 510 eV and end at 561, the one k-point (¼, ¼, ¼) and 0.01 eV of Gaussian smearing. The meta-GGA r²SCAN and the screened hybrid HSE06 each relaxed all the atoms, at a fixed lattice. Each cell is a periodic stack of 200 to 350 atoms or so, and a charge's images are corrected for in a model of layered dielectrics. Each charge has the lowest form that a search found near that site with the charge kept at the defect. Where a level lies outside the stack's gap, one of its charges is only metastable, and may lie several eV over a form that gives its carrier to the bands. A layer's band edges are calculated apart, in the same functional on a k-mesh, and lined up by the potential at its inner atoms. They are the bulk material's, and lack a thin layer's confinement, though a monolayer's are those of the lone sheet. A crystal's have r²SCAN's shift from spin–orbit coupling, which nothing else has, and a glass's lie in the tails of its bands. Against 10 measured levels of dangling bonds at Si and SiC under SiO₂, HSE06 was 0.58 eV off on average (28% of the gap). That failed our check, as it did no better between like cases than predicting no change. On Si its +1/0 levels were on average 0.31 eV too low (28%), and its 0/−1 levels 0.13 eV too high (12%). On SiC those of a C adatom over a second-layer C, which may not be the measured centre, were 2.01 eV too high (62%). Against 46 measured levels of main-group defects in bulk crystals, placed in the middle of such stacks' channels, HSE06 gave a value for 43, and was 0.13 eV off on average (7% of the gap). That missed our marks, but beat predicting no change between like cases. Against 24 measured levels of transition metals placed likewise, HSE06 was 0.18 eV off on average (13% of the gap). That passed our check. Against 9 measured levels in insulators, which are less surely assigned, HSE06 gave a value for 7, and was 0.54 eV off on average (8% of the insulator's calculated gap), mostly too low. That missed our marks, but beat predicting no change between like cases. Against 36 measured valence offsets at insulators, HSE06 was 0.73 eV off on average (36% of their size), mostly too low. That missed our marks, but beat predicting no change between like cases. HSE06's isotropic hyperfine couplings were a median of 22% from 9 measured ones. That missed our marks, but beat predicting no change between like cases. On SiO₂ on stretched Si(001): The disorder of so small a cell leaves a built-in field of about 0.5 V/nm in the film, in HSE06, which shifts its levels with depth."}], "members": [{"member": "-1.5%: a dangling bond on O, backed by one Si, 5.4 Å into the amorphous SiO₂ from interface 1, squeezed Si(001) under SiO₂ (at H115), from the valence edge of Si", "note": "In r²SCAN charge −1 lies 1.63 eV lower, by its relaxation alone, once the defect has moved to a site nearby, which isn't counted here.", "HSE06": 2.96, "HISS": 3.28, "r²SCAN": 2.56}, {"member": "0%: a dangling bond on O, backed by one Si, 5.4 Å into the amorphous SiO₂ from interface 1, Si(001) under SiO₂ (at H115), from the valence edge of Si", "HSE06": 3.05, "HISS": 3.37, "r²SCAN": 2.66}, {"member": "+1.5%: a dangling bond on O, backed by one Si, 5.4 Å into the amorphous SiO₂ from interface 1, stretched Si(001) under SiO₂ (at H115), from the valence edge of Si", "note": "In charge −1 the atoms ended in different forms in HSE06 and r²SCAN, so part of their difference is one of structure.", "HSE06": 2.94, "HISS": 3.24, "r²SCAN": 2.52}], "agreement": {"margin": 0.05, "all methods": {"on_each_member's_sign": {"agree": 3, "disagree": 0}, "on_each_pair's_order": {"agree": 2, "disagree": 0, "too_close_to_tell": 1}}, "HISS against HSE06": {"on_each_member's_sign": {"agree": 3, "disagree": 0}, "on_each_pair's_order": {"agree": 2, "disagree": 0, "too_close_to_tell": 1}, "mean_difference": 0.313, "mean_absolute_difference_as_percent_of_the_mean_size": 10.5, "mean_absolute_difference_in_changes_between_members_as_percent_of_their_mean_size": 18.2}, "r²SCAN against HSE06": {"on_each_member's_sign": {"agree": 3, "disagree": 0}, "on_each_pair's_order": {"agree": 2, "disagree": 0, "too_close_to_tell": 1}, "mean_difference": -0.403, "mean_absolute_difference_as_percent_of_the_mean_size": 13.5, "mean_absolute_difference_in_changes_between_members_as_percent_of_their_mean_size": 27.3}}}]}